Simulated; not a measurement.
{"formula": "Sr2AgSn3", "space_group": "Fmmm", "property": "optical response and colour of a metal", "method": {"name": "r²SCAN", "program": "dft", "known_error": "In our tests on 21 metals, its reflectance near 633 nm missed the measured one by 4 percentage points in the median, but by 19 to 28 in copper, TiN and AuAl₂, and in an earlier test by 38 in VN."}, "notes": ["The spectrum is that of independent particles, without local fields or spin–orbit coupling. The free electrons' damping isn't calculated, but taken as 0.1 eV. The transitions between bands are smeared by 0.1 eV, and their lifetimes, which would smooth peaks and dips, are left out.", "A reflectance is a flat surface's at normal incidence, and the colour is that of its mirror reflection in daylight. They and ε are means over polarisations. The film is free-standing and has that mean ε, and the sunlight is AM1.5G. The sphere is far smaller than the wavelength, and a value for a range is a mean over photon energy. The dip is the lowest clear local minimum from 390 to 750 nm, and its place is only rough.", "The lowest plasmon is taken as the first energy at which ε₁ rises through zero with an ε₂ under 2, or under 5 if that zero is sharp. The strongest peak of energy loss can lie far higher. Over 8 eV ε₁ often grazes zero, so the plasmon can be many eV wide, and another zero could have counted. Its energy hasn't been tested against measurement."], "structure": {"cell": {"a": 9.52, "b": 9.502, "c": 16.444}, "sites": [["Sr", "8f", 0.25, 0.25, 0.25], ["Sr", "8g", 0.2452, 0, 0], ["Ag", "8i", 0, 0, 0.3329], ["Sn", "8i", 0, 0, 0.1699], ["Sn", "16m", 0, 0.2429, 0.4151]], "relaxed_in": "r²SCAN", "starting_structure": "a guess, made by putting other elements into a known structure and scaling its cell"}, "values": {"unscreened_plasma_energy_of_free_electrons_eV": 1.88, "least_unscreened_plasma_energy_over_polarisations_eV": 1.37, "polarisation_of_plasmon_and_onset": "along b", "lowest_plasmon_eV": 11.25, "interband_onset_eV": null, "reflectance_percent": {"450 nm": 46, "550 nm": 49, "633 nm": 49, "650 nm": 49}, "permittivity_at_633_nm": {"ε1": 6.8, "ε2": 24}, "dip_in_reflectance": {"wavelength_nm": 420, "reflectance_percent": 45}, "interband_ε2": {"0.5 eV": 20, "0.75 eV": 19, "1 eV": 17, "1.25 eV": 14, "1.5 eV": 14, "2 eV": 24, "3 eV": 12, "5 eV": 4.9}, "colour_CIELAB": {"L*": 75, "a*": -1, "b*": 2, "C*": 3}, "sunlight_absorbed_by_an_opaque_piece_percent": 54, "daylight_through_a_10_nm_film_percent": 23, "width_of_hyperbolic_range_eV": 0.0, "absorption_of_a_small_sphere_in_water_um2_per_um3": {"400 to 700 nm": 14, "700 to 1350 nm": 5.1}, "mean_interband_ε2_from_800_to_2500_nm": 16}, "ground_state": {"method": "r²SCAN", "program": "dft", "energy_above_hull_meV_per_atom": 12, "magnetic_order": "none"}, "notes_on_the_results": {"notes": ["The free electrons' plasma energy is 1.88 eV (1.4 along a, 2.3 along b and 1.8 along c). The plasmon is given for light polarised along b, where the crystal conducts best. That polarisation's ε₁ first rises through zero at 0.42 eV, but with an ε₂ of 19 that is too damped to count as a plasmon. The lowest zero that is sharp, or has little loss, is the plasmon at 11.25 eV.", "Up to 8 eV, the mean ε₂ of the transitions between bands has a local peak of 25 at 1.9 eV. For light polarised along b, the ε₂ of the transitions between bands is already over 1 at 0.3 eV, the lowest energy that is looked at, so no onset is given. A clear window, in which it stays under 1 just above the plasmon, is looked for only where the plasmon lies under 5 eV.", "At 633 nm, by axis, ε is 5.4 + 7.0i along a, 7.9 + 31i along b and 7.2 + 35i along c. Depending on the polarisation, it reflects 30% along a, 57% along b and 60% along c, a contrast of 30 points.", "The absorption of a small sphere of it in water has no strong, clear peak between 0.5 and 5 eV, but rises to 108 μm² per μm³ by 5 eV. The sphere's plasmon needs ε₁ near −3.5 and a small ε₂.", "From 2.16 eV to 5.90 eV, ε₁ is negative for one polarisation and positive for another, and that is the widest of several such stretches. But to count as hyperbolic it has to be larger in size than ε₂ in both, and no such range is 0.05 eV wide. Within that stretch it comes nearest at 3.84 eV, where ε is 3.2 + 8.2i along a, −4.0 + 11i along b and −4.2 + 11i along c."]}, "run_times": {"this_property": ["r²SCAN single point with independent-particle optics (12 atoms, 192 k-points, 48-point k-mesh for the optics, 203 bands, k·p interpolation between the k-points): 3.5 min on 4 vCPUs (Intel Xeon)."]}}